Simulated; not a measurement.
{"formula": "Ba2CaGa2As4", "space_group": "C2/m", "property": "electronic permittivity and Born charges", "method": {"name": "HSE06 perturbation theory, with the ions held, on the structure from r²SCAN+rVV10", "program": "dft", "known_error": "In our tests of HSE06 on 19 crystals without moments, the electronic permittivity was typically 2% from the measured one, and at worst 35% too low."}, "notes": ["The indices and the reflectance, at normal incidence, hold well below the gap and above the vibrations, and the polarisability is by Clausius and Mossotti's relation. A single permittivity is a mean over directions, and the single index and the reflectance follow from the mean electronic permittivity. The principal indices are listed lowest first, and the birefringence is their spread.", "Tensors have x along a and y in the plane of a and b, and a Born tensor is that of the atom at its site's listed position, with a row for each direction of the field. An element's sites are numbered in the structure's order.", "The structure's stability wasn't tested in HSE06."], "caution": "Some of these results are doubtful; see the notes after them.", "structure": {"cell": {"a": 15.885, "b": 4.15, "c": 7.72, "beta": 109.42}, "sites": [["Ba", "4i", 0.1259, 0, 0.5521], ["Ca", "2a", 0, 0, 0], ["Ga", "4i", 0.3338, 0, 0.023], ["As", "4i", 0.2106, 0, 0.1816], ["As", "4i", 0.4784, 0, 0.255]], "relaxed_in": "r²SCAN+rVV10", "starting_structure": "a calculated one from the Alexandria database"}, "values": {"electronic_permittivity": 10.3, "refractive_index": 3.2, "principal_refractive_indices": [2.994, 3.275, 3.327], "birefringence": 0.333, "reflectance_below_the_gap": 0.275, "electronic_polarisability_Å3_per_formula_unit": 43.3, "electronic_permittivity_tensor": [[9.78, 0, 0.88], [0, 11.1, 0], [0.88, 0, 9.91]], "born_charges_e": [{"site": "Ba", "mean": 2.87, "tensor": [[2.4, 0, 0.4], [0, 2.77, 0], [0.41, 0, 3.46]]}, {"site": "Ca", "mean": 2.18, "tensor": [[3.0, 0, -0.46], [0, 2.16, 0], [-0.87, 0, 1.36]]}, {"site": "Ga", "mean": 2.26, "tensor": [[2.6, 0, 0.58], [0, 2.89, 0], [0.96, 0, 1.28]]}, {"site": "As1", "mean": -3.19, "tensor": [[-3.22, 0, -0.02], [0, -3.81, 0], [-0.27, 0, -2.52]]}, {"site": "As2", "mean": -3.03, "tensor": [[-3.27, 0, -0.73], [0, -2.93, 0], [-0.66, 0, -2.9]]}]}, "ground_state": {"method": "r²SCAN+rVV10", "program": "dft", "energy_above_hull_meV_per_atom": 6, "magnetic_order": "none"}, "notes_on_the_results": {"notes": ["The DFT code puts the error of ε∞ from its k-points at 0.22, or 2.1% of its mean, which is within the 5% that we allow.", "Where the gap without exact exchange is narrow or closed, as it is here, HSE06's electronic permittivity can be far off.", "The remaining notes are on the crystal's structure and ground state.", "In r²SCAN+rVV10, a gap as narrow as this crystal's is often half the real one, or less."]}, "run_times": {"this_property": ["HSE06 single point (9 atoms, 36 k-points): 18 s on 16 vCPUs (AMD EPYC).", "HSE06 DFPT permittivity and Born charges with their ground state (9 atoms, 36 k-points, 1,440-point k-mesh for the field's response in a reduced basis, 12-point k-mesh for the exact exchange in that response): 25 min on 32 vCPUs (AMD EPYC).", "Together these used 14 vCPU-hours."]}}